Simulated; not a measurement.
{"formula": "AlBC", "space_group": "P-6m2", "property": "electric field gradients and quadrupole couplings", "method": {"name": "r²SCAN", "program": "dft", "known_error": "In our tests on 74 crystals, 83 quadrupole couplings of various elements lay typically 10% from the measured ones, and within 25% four times in five, though small ones can be far off."}, "notes": ["The gradients are for atoms at rest. Vzz is the tensor's principal value of largest size. A coupling is the size of eQVzz/h, for the isotope's tabulated quadrupole moment Q (Stone, IAEA, INDC(NDS)-0833, 2021)."], "caution": "Some of these results are doubtful; see the notes after them.", "values": {"sites": {"Al": {"Vzz_1e21_V_per_m2": 1.34, "asymmetry": 0.0, "Vzz_axis": "along c (towards a neighbouring C)", "isotope": "27Al", "quadrupole_coupling_size_MHz": 4.73, "highest_NQR_line_MHz": 1.42}, "B": {"Vzz_1e21_V_per_m2": 3.41, "asymmetry": 0.0, "isotope": "11B", "quadrupole_coupling_size_MHz": 3.35, "highest_NQR_line_MHz": 1.67}, "C": {"Vzz_1e21_V_per_m2": 2.81, "asymmetry": 0.0}}}, "structure": {"cell": {"a": 2.745, "c": 4.406}, "sites": [["Al", "1a", 0, 0, 0], ["B", "1d", "1/3", "2/3", 0.5], ["C", "1b", 0, 0, 0.5]], "relaxed_in": "r²SCAN", "starting_structure": "a calculated one from the Alexandria database"}, "ground_state": {"method": "r²SCAN", "program": "dft", "energy_above_hull_meV_per_atom": 146, "magnetic_order": "none"}, "notes_on_the_results": {"notes": ["By Löwdin's projections, Al's p orbital along the axis of Vzz holds 0.44 electrons, and the two across it 0.69 each on average. These counts move charge from anions to cations, so they compare only between sites with like neighbours, and to about 0.03 electron. In our tests such counts followed large changes of a gradient, but not always those of about 10%.", "At B and C, a coarser mesh of k-points may change the gradient by up to a quarter, or by 0.04 × 10²¹ V/m² where it is small."]}, "run_times": {"this_property": ["r²SCAN single point with electric field gradients (3 atoms, 42,025 k-points): 7 s on 16 vCPUs (AMD EPYC).", "r²SCAN single point with electric field gradients (3 atoms, 17,100 k-points): 9 s on 4 vCPUs (AMD EPYC).", "r²SCAN single point (3 atoms, 8,640 k-points): 8 s on 4 vCPUs (AMD EPYC).", "Together these used 3.0 vCPU-minutes."]}}